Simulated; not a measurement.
{"material": "Ge/In₀.₁₂₅Ga₀.₈₇₅As₀.₅₆₂₅P₀.₄₃₇₅ on Ge(110)", "family": "junctions between semiconductors of different families", "design": {"substrate": "Ge", "face": "110", "first": "Ge", "second": "In0.125Ga0.875As0.5625P0.4375"}, "junction": "Ge/In₀.₁₂₅Ga₀.₈₇₅As₀.₅₆₂₅P₀.₄₃₇₅ on Ge(110)", "substrate": "Ge", "face": "110", "method": "VASP. Each layer is strained to the substrate's lattice and relaxed in r²SCAN+rVV10. Its band edges are HSE06's, plus the shift that spin–orbit coupling gives the valence edge in r²SCAN. A superlattice of the two, relaxed in r²SCAN, lines them up. An alloy's conduction edge is the centre of its lowest unfolded valley. Its valence edge comes from the centre of its cell's three top levels, split again by the standard three-band formula, with its parents' calculated splitting under this strain and the cell's own strength of spin–orbit coupling.", "check_against_measurements": {"summary": "Against 14 measured junctions between families, the barrier for holes missed by 0.38 eV on average and by up to 0.75. Ten have germanium or its tin alloy as one side, six of them from one laboratory, and all ten steps came out too large in size. Only two join a III–V to a II–VI, and both came out about 0.2 eV too small. The other two, with silicon and copper chloride, came out 0.6 eV too small, and silicon-rich layers were left out of these rules after that was seen. Ten were measured on (001), where the offset depends on the interface's make-up, and all were calculated on (110). Barriers for electrons missed by 0.34 on average, their changes were no better than predicting none, and the gaps weren't scored.", "properties": {"barrier for holes": {"bar": "missed, with values 0.38 eV off on average against a bar of 0.34, though its error in a change is 0.17 where predicting no change has 0.49", "least_change_taken_as_resolved": "0.65 eV"}}, "failed": {"barrier for electrons": "an error in a change of 0.34 eV, against a bar of 0.17 and 0.33 for predicting no change"}}, "limits": "The atoms are at rest and the interfaces abrupt. Each layer is taken as coherent and uniform, whether or not it could be grown so. This method's gaps are mostly too small, by up to about 0.3 eV in cubic III–V compounds, 0.5 in cubic II–VI ones and 0.9 in ZnO, so it can close a narrow gap that is really open. Real interfaces between families mix and dope each other, which is left out. Against the centre of the top levels in cells of 256 atoms, in r²SCAN without spin–orbit coupling, an alloy's valence edge was mostly within 0.04 eV, but up to 0.12 too low in alloys of very unlike anions, whose highest, partly localised level lay up to 0.18 above it. The small cell also mixes the valleys, so the conduction edge can lie 0.3 eV above the cell's lowest level, and is then uncertain by about 0.1.", "definition": "A barrier is the step in energy that a carrier meets in passing from the first layer into the second, as the mean of the superlattice's two interfaces. For electrons it is the second layer's conduction edge less the first's, and for holes the first layer's valence edge less the second's.", "barriers_eV": {"HSE06": {"electrons": 0.09, "holes": 0.687}, "HSE06 with spin–orbit coupling": {"electrons": 0.09, "holes": 0.724}}, "alignment_as_calculated": "of type I, with both carriers in the first layer, though its smaller barrier is near enough to zero for the method's error to change the type", "first_layer": {"material": "Ge", "cell": "four atoms", "unstrained_a_by_Vegards_law_A": 5.65, "mean_strain_in_plane_percent": 0.0, "strain_along_growth_axis_percent": -0.0, "mean_tensile_stress_in_plane_GPa": -0.1, "mean_bond_lengths_A": {"Ge–Ge": 2.447}, "band_gap_eV": {"HSE06": 0.812, "HSE06 with spin–orbit coupling": 0.716}, "HSE06_valleys_above_conduction_edge_eV": {"L": [-0.0, -0.0, 0.0, 0.0], "Γ": [0.09], "Δ": [0.24, 0.24, 0.24], "X": [0.44, 0.44, 0.44]}, "r2SCAN_splitting_of_top_two_valence_bands_eV": 0.0, "structure_before_relaxing": {"cell_A": [[3.995, 0.0, 0.0], [0.0, 5.65, 0.0], [0.0, 0.0, 3.995]], "symbols": ["Ge", "Ge", "Ge", "Ge"], "positions_A": [[0.0, 0.0, 0.999], [0.0, 1.412, 2.996], [1.998, 2.825, 2.996], [1.998, 4.238, 0.999]]}, "structure_after_relaxing": {"cell_A": [[3.995, 0.0, 0.0], [0.0, 5.65, 0.0], [0.0, 0.0, 3.995]], "symbols": ["Ge", "Ge", "Ge", "Ge"], "positions_A": [[0.0, 0.0, 0.999], [0.0, 1.412, 2.996], [1.998, 2.825, 2.996], [1.998, 4.238, 0.999]]}}, "second_layer": {"material": "In0.125Ga0.875As0.5625P0.4375", "cell": "one special quasirandom structure of 32 atoms", "unstrained_a_by_Vegards_law_A": 5.612, "mean_strain_in_plane_percent": 0.68, "strain_along_growth_axis_percent": -0.38, "mean_tensile_stress_in_plane_GPa": 1.2, "mean_bond_lengths_A": {"Ga–As": 2.452, "Ga–P": 2.387, "In–As": 2.586, "In–P": 2.509}, "band_gap_eV": {"HSE06": 1.589, "HSE06 with spin–orbit coupling": 1.53}, "HSE06_valleys_above_conduction_edge_eV": {"Γ": [0.0], "L": [0.24, 0.24, 0.35, 0.33], "Δ": [0.45, 0.45, 0.44], "X": [0.48, 0.48, 0.45]}, "splitting_of_top_two_valence_bands_from_its_parents_under_this_strain_eV": 0.052, "small_cells_own_highest_level_above_the_valence_edge_eV": 0.021, "structure_before_relaxing": {"cell_A": [[7.99, 0.0, 0.0], [0.0, 11.3, 0.0], [0.0, 0.0, 7.904]], "symbols": ["In", "As", "Ga", "As", "Ga", "P", "Ga", "P", "Ga", "As", "Ga", "P", "Ga", "P", "Ga", "P", "Ga", "As", "Ga", "As", "Ga", "As", "In", "As", "Ga", "As", "Ga", "As", "Ga", "P", "Ga", "P"], "positions_A": [[0.0, 0.0, 0.988], [0.0, 1.412, 2.964], [1.998, 2.825, 2.964], [1.998, 4.238, 0.988], [0.0, 0.0, 4.94], [0.0, 1.412, 6.916], [1.998, 2.825, 6.916], [1.998, 4.238, 4.94], [0.0, 5.65, 0.988], [0.0, 7.062, 2.964], [1.998, 8.475, 2.964], [1.998, 9.888, 0.988], [0.0, 5.65, 4.94], [0.0, 7.062, 6.916], [1.998, 8.475, 6.916], [1.998, 9.888, 4.94], [3.995, 0.0, 0.988], [3.995, 1.412, 2.964], [5.993, 2.825, 2.964], [5.993, 4.238, 0.988], [3.995, 0.0, 4.94], [3.995, 1.412, 6.916], [5.993, 2.825, 6.916], [5.993, 4.238, 4.94], [3.995, 5.65, 0.988], [3.995, 7.062, 2.964], [5.993, 8.475, 2.964], [5.993, 9.888, 0.988], [3.995, 5.65, 4.94], [3.995, 7.062, 6.916], [5.993, 8.475, 6.916], [5.993, 9.888, 4.94]]}, "structure_after_relaxing": {"cell_A": [[7.99, 0.0, 0.0], [0.0, 11.3, 0.0], [0.0, 0.0, 7.906]], "symbols": ["In", "As", "Ga", "As", "Ga", "P", "Ga", "P", "Ga", "As", "Ga", "P", "Ga", "P", "Ga", "P", "Ga", "As", "Ga", "As", "Ga", "As", "In", "As", "Ga", "As", "Ga", "As", "Ga", "P", "Ga", "P"], "positions_A": [[0.064, -0.028, 0.962], [0.006, 1.482, 3.068], [2.008, 2.894, 3.029], [1.99, 4.254, 0.962], [0.022, -0.07, 4.966], [0.114, 1.389, 6.805], [1.976, 2.829, 6.847], [2.004, 4.278, 4.964], [0.016, 5.729, 0.953], [0.027, 7.109, 2.979], [2.007, 8.524, 2.983], [2.08, 9.768, 0.981], [0.065, 5.684, 4.974], [0.016, 7.091, 6.901], [2.013, 8.447, 6.897], [1.993, 9.854, 4.945], [3.929, -0.077, 1.0], [3.978, 1.394, 2.981], [5.973, 2.857, 2.985], [5.995, 4.34, 1.049], [3.981, -0.112, 4.936], [3.889, 1.308, 6.908], [6.017, 2.775, 6.903], [5.984, 4.364, 4.883], [3.975, 5.721, 0.947], [3.969, 7.086, 2.994], [5.986, 8.484, 3.034], [5.913, 9.798, 0.972], [3.928, 5.673, 4.983], [3.98, 7.072, 6.889], [5.981, 8.405, 6.853], [6.003, 9.876, 4.964]]}}, "superlattice_before_relaxing": {"cell_A": [[7.99, 0.0, 0.0], [0.0, 11.3, 0.0], [0.0, 0.0, 31.793]], "symbols": ["Ge", "Ge", "Ge", "Ge", "Ge", "Ge", "Ge", "Ge", "Ge", "Ge", "Ge", "Ge", "Ge", "Ge", "Ge", "Ge", "Ge", "Ge", "Ge", "Ge", "Ge", "Ge", "Ge", "Ge", "Ge", "Ge", "Ge", "Ge", "Ge", "Ge", "Ge", "Ge", "Ge", "Ge", "Ge", "Ge", "Ge", "Ge", "Ge", "Ge", "Ge", "Ge", "Ge", "Ge", "Ge", "Ge", "Ge", "Ge", "Ge", "Ge", "Ge", "Ge", "Ge", "Ge", "Ge", "Ge", "Ge", "Ge", "Ge", "Ge", "Ge", "Ge", "Ge", "Ge", "In", "As", "Ga", "As", "Ga", "P", "Ga", "P", "Ga", "As", "Ga", "P", "Ga", "P", "Ga", "P", "Ga", "As", "Ga", "As", "Ga", "As", "In", "As", "Ga", "As", "Ga", "As", "Ga", "P", "Ga", "P", "In", "As", "Ga", "As", "Ga", "P", "Ga", "P", "Ga", "As", "Ga", "P", "Ga", "P", "Ga", "P", "Ga", "As", "Ga", "As", "Ga", "As", "In", "As", "Ga", "As", "Ga", "As", "Ga", "P", "Ga", "P"], "positions_A": [[7.99, 0.0, 0.999], [7.99, 1.412, 2.996], [1.998, 2.825, 2.996], [1.998, 4.238, 0.999], [7.99, 0.0, 4.994], [7.99, 1.412, 6.992], [1.998, 2.825, 6.992], [1.998, 4.238, 4.994], [7.99, 0.0, 8.989], [7.99, 1.412, 10.987], [1.998, 2.825, 10.987], [1.998, 4.238, 8.989], [7.99, 0.0, 12.984], [7.99, 1.412, 14.982], [1.998, 2.825, 14.982], [1.998, 4.238, 12.984], [7.99, 5.65, 0.999], [7.99, 7.062, 2.996], [1.998, 8.475, 2.996], [1.998, 9.888, 0.999], [7.99, 5.65, 4.994], [7.99, 7.062, 6.992], [1.998, 8.475, 6.992], [1.998, 9.888, 4.994], [7.99, 5.65, 8.989], [7.99, 7.062, 10.987], [1.998, 8.475, 10.987], [1.998, 9.888, 8.989], [7.99, 5.65, 12.984], [7.99, 7.062, 14.982], [1.998, 8.475, 14.982], [1.998, 9.888, 12.984], [3.995, 0.0, 0.999], [3.995, 1.412, 2.996], [5.993, 2.825, 2.996], [5.993, 4.238, 0.999], [3.995, 0.0, 4.994], [3.995, 1.412, 6.992], [5.993, 2.825, 6.992], [5.993, 4.238, 4.994], [3.995, 0.0, 8.989], [3.995, 1.412, 10.987], [5.993, 2.825, 10.987], [5.993, 4.238, 8.989], [3.995, 0.0, 12.984], [3.995, 1.412, 14.982], [5.993, 2.825, 14.982], [5.993, 4.238, 12.984], [3.995, 5.65, 0.999], [3.995, 7.062, 2.996], [5.993, 8.475, 2.996], [5.993, 9.888, 0.999], [3.995, 5.65, 4.994], [3.995, 7.062, 6.992], [5.993, 8.475, 6.992], [5.993, 9.888, 4.994], [3.995, 5.65, 8.989], [3.995, 7.062, 10.987], [5.993, 8.475, 10.987], [5.993, 9.888, 8.989], [3.995, 5.65, 12.984], [3.995, 7.062, 14.982], [5.993, 8.475, 14.982], [5.993, 9.888, 12.984], [0.064, 11.272, 16.942], [0.006, 1.482, 19.049], [2.008, 2.894, 19.01], [1.99, 4.254, 16.943], [0.022, 11.23, 20.947], [0.114, 1.389, 22.785], [1.976, 2.829, 22.828], [2.004, 4.278, 20.945], [0.016, 5.729, 16.934], [0.027, 7.109, 18.96], [2.007, 8.524, 18.964], [2.08, 9.768, 16.962], [0.065, 5.684, 20.954], [0.016, 7.091, 22.881], [2.013, 8.447, 22.878], [1.993, 9.854, 20.926], [3.929, 11.223, 16.981], [3.978, 1.394, 18.961], [5.973, 2.857, 18.965], [5.995, 4.34, 17.03], [3.981, 11.188, 20.917], [3.889, 1.308, 22.889], [6.017, 2.775, 22.884], [5.984, 4.364, 20.864], [3.975, 5.721, 16.927], [3.969, 7.086, 18.975], [5.986, 8.484, 19.015], [5.913, 9.798, 16.952], [3.928, 5.673, 20.964], [3.98, 7.072, 22.869], [5.981, 8.405, 22.834], [6.003, 9.876, 20.945], [0.064, 11.272, 24.849], [0.006, 1.482, 26.955], [2.008, 2.894, 26.916], [1.99, 4.254, 24.849], [0.022, 11.23, 28.853], [0.114, 1.389, 30.692], [1.976, 2.829, 30.734], [2.004, 4.278, 28.851], [0.016, 5.729, 24.84], [0.027, 7.109, 26.866], [2.007, 8.524, 26.87], [2.08, 9.768, 24.868], [0.065, 5.684, 28.861], [0.016, 7.091, 30.787], [2.013, 8.447, 30.784], [1.993, 9.854, 28.832], [3.929, 11.223, 24.887], [3.978, 1.394, 26.868], [5.973, 2.857, 26.872], [5.995, 4.34, 24.936], [3.981, 11.188, 28.823], [3.889, 1.308, 30.795], [6.017, 2.775, 30.79], [5.984, 4.364, 28.77], [3.975, 5.721, 24.833], [3.969, 7.086, 26.881], [5.986, 8.484, 26.921], [5.913, 9.798, 24.858], [3.928, 5.673, 28.87], [3.98, 7.072, 30.775], [5.981, 8.405, 30.74], [6.003, 9.876, 28.851]]}, "superlattice_after_relaxing": {"cell_A": [[7.99, 0.0, 0.0], [0.0, 11.3, 0.0], [0.0, 0.0, 31.793]], "symbols": ["Ge", "Ge", "Ge", "Ge", "Ge", "Ge", "Ge", "Ge", "Ge", "Ge", "Ge", "Ge", "Ge", "Ge", "Ge", "Ge", "Ge", "Ge", "Ge", "Ge", "Ge", "Ge", "Ge", "Ge", "Ge", "Ge", "Ge", "Ge", "Ge", "Ge", "Ge", "Ge", "Ge", "Ge", "Ge", "Ge", "Ge", "Ge", "Ge", "Ge", "Ge", "Ge", "Ge", "Ge", "Ge", "Ge", "Ge", "Ge", "Ge", "Ge", "Ge", "Ge", "Ge", "Ge", "Ge", "Ge", "Ge", "Ge", "Ge", "Ge", "Ge", "Ge", "Ge", "Ge", "In", "As", "Ga", "As", "Ga", "P", "Ga", "P", "Ga", "As", "Ga", "P", "Ga", "P", "Ga", "P", "Ga", "As", "Ga", "As", "Ga", "As", "In", "As", "Ga", "As", "Ga", "As", "Ga", "P", "Ga", "P", "In", "As", "Ga", "As", "Ga", "P", "Ga", "P", "Ga", "As", "Ga", "P", "Ga", "P", "Ga", "P", "Ga", "As", "Ga", "As", "Ga", "As", "In", "As", "Ga", "As", "Ga", "As", "Ga", "P", "Ga", "P"], "positions_A": [[8.016, 0.01, 0.992], [7.989, 1.516, 2.939], [1.997, 2.935, 2.957], [1.985, 4.276, 0.908], [7.986, 0.104, 4.947], [7.989, 1.509, 6.951], [1.998, 2.92, 6.977], [1.999, 4.324, 4.973], [7.99, 0.093, 8.941], [7.989, 1.499, 10.934], [1.996, 2.915, 10.982], [1.997, 4.332, 8.98], [7.991, 0.102, 12.932], [7.994, 1.529, 14.895], [2.018, 2.893, 14.937], [2.007, 4.353, 12.971], [8.01, 5.75, 0.974], [7.997, 7.167, 2.976], [1.995, 8.57, 3.015], [1.993, 9.859, 0.956], [7.987, 5.731, 4.963], [7.991, 7.155, 6.961], [1.997, 8.573, 6.986], [1.998, 9.997, 4.993], [7.991, 5.748, 8.968], [7.989, 7.156, 10.972], [1.993, 8.573, 11.002], [1.995, 9.98, 8.993], [7.994, 5.759, 12.98], [7.998, 7.103, 15.026], [2.018, 8.515, 14.998], [1.998, 9.985, 13.013], [3.977, -0.023, 1.027], [3.996, 1.511, 2.952], [5.991, 2.943, 3.006], [5.998, 4.366, 1.031], [3.997, 0.107, 4.965], [3.995, 1.506, 6.974], [5.991, 2.918, 7.007], [5.99, 4.319, 5.015], [3.994, 0.091, 8.97], [3.996, 1.503, 10.968], [5.994, 2.92, 10.986], [5.991, 4.337, 8.993], [3.994, 0.099, 12.97], [3.986, 1.439, 15.008], [5.968, 2.879, 14.918], [5.983, 4.354, 12.971], [3.971, 5.733, 0.963], [3.988, 7.165, 2.961], [5.995, 8.574, 2.973], [6.002, 9.896, 0.918], [3.997, 5.736, 4.955], [3.993, 7.156, 6.953], [5.992, 8.569, 6.973], [5.991, 9.984, 4.973], [3.993, 5.75, 8.959], [3.995, 7.172, 10.952], [5.996, 8.576, 10.986], [5.994, 9.98, 8.977], [3.992, 5.766, 12.942], [3.992, 7.073, 14.998], [5.979, 8.486, 14.957], [5.992, 9.984, 12.999], [0.049, 11.271, 16.934], [0.014, 1.376, 19.111], [2.011, 2.782, 19.062], [1.999, 4.195, 17.029], [0.028, 11.126, 20.996], [0.116, 1.294, 22.828], [1.974, 2.737, 22.846], [2.003, 4.195, 20.972], [0.0, 5.63, 16.969], [0.026, 7.017, 18.989], [2.013, 8.438, 18.959], [2.088, 9.78, 16.995], [0.069, 5.605, 20.985], [0.015, 7.0, 22.912], [2.014, 8.348, 22.889], [1.996, 9.751, 20.939], [3.944, 11.25, 16.948], [3.977, 1.297, 19.008], [5.978, 2.73, 18.958], [5.993, 4.187, 16.983], [3.981, 11.085, 20.947], [3.89, 1.22, 22.905], [6.021, 2.689, 22.861], [5.99, 4.283, 20.831], [3.997, 5.632, 16.969], [3.974, 6.991, 19.014], [5.984, 8.387, 19.047], [5.907, 9.785, 17.029], [3.929, 5.586, 21.001], [3.984, 6.978, 22.906], [5.981, 8.313, 22.856], [6.005, 9.782, 20.972], [0.062, 11.187, 24.903], [0.007, 1.398, 27.017], [2.008, 2.806, 26.923], [1.99, 4.161, 24.862], [0.018, 11.122, 28.901], [0.101, 1.246, 30.791], [1.945, 2.758, 30.774], [1.993, 4.173, 28.858], [0.016, 5.633, 24.861], [0.028, 7.019, 26.878], [2.01, 8.43, 26.853], [2.08, 9.682, 24.865], [0.06, 5.581, 28.862], [0.007, 7.028, 30.764], [1.996, 8.403, 30.77], [1.992, 9.762, 28.801], [3.927, 11.136, 24.902], [3.975, 1.307, 26.881], [5.969, 2.765, 26.873], [5.998, 4.239, 24.93], [3.98, 11.087, 28.823], [3.9, 1.27, 30.76], [6.045, 2.725, 30.847], [5.987, 4.258, 28.775], [3.978, 5.62, 24.862], [3.968, 6.985, 26.907], [5.983, 8.386, 26.917], [5.912, 9.711, 24.869], [3.928, 5.569, 28.901], [3.986, 7.036, 30.775], [5.993, 8.394, 30.767], [6.0, 9.783, 28.83]]}, "run_times": ["r²SCAN+rVV10 relaxation of a strained layer in VASP, 2 runs (4 to 32 atoms): 65 to 1,713 s each on 16 vCPUs (AMD EPYC, Intel Xeon).", "r²SCAN and HSE06 levels of a strained layer in VASP, 2 runs (4 to 32 atoms): 246 to 1,498 s each on 16 vCPUs (Intel Xeon).", "r²SCAN levels of a strained layer, without and with spin–orbit coupling, in VASP, 2 runs (4 to 32 atoms): 62 to 788 s each on 16 vCPUs (AMD EPYC, Intel Xeon).", "r²SCAN relaxation of the superlattice in VASP (128 atoms): 3,583 s on 60 vCPUs (Intel Xeon)."]}